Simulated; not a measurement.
{"formula": "CoZr2S4", "space_group": "Cm", "property": "magnetic ordering temperature, exchange couplings and magnons", "method": {"name": "r²SCAN linear response, with a classical Monte Carlo", "program": "The DFT code and UppASD 6.0.2"}, "notes": ["These values belong to the calculated collinear order, which may well not be the real one, and another order would have others.", "The spins are turned slightly, with all the electrons free to relax, and the energy is mapped on E = −Σ J e·e over pairs of unit vectors, so a positive J favours parallel spins.", "The model leaves out anisotropy, which can hold a collinear order against a small gain.", "The Curie–Weiss temperature is much rougher than an ordering temperature, and can have the wrong sign where couplings compete.", "A coupling's neighbours are the number of such pairs that an atom of its first site has, on average.", "With the same couplings, quantum spins S would have mean-field and Curie–Weiss temperatures (S + 1)/S times as large as these classical ones.", "An element's sites are numbered as they come in the structure.", "The remaining notes are on the crystal's structure and ground state.", "r²SCAN's large moments can open a gap in a chalcogenide or pnictide of Fe, Co or Ni that is really a metal, as FeSe is, though a real gap may also be over twice as wide.", "r²SCAN can choose the wrong magnetic order, or give one to a crystal that really has none.", "r²SCAN puts the magnetic metals Cr, Fe and Co too low in energy beside many of their compounds, so this crystal's energy above the hull may be too high."], "caution": "Some of these results are doubtful; see the notes after them.", "values": {"curie_temperature_K": null, "mean_field_temperature_K": null, "curie_weiss_temperature_K": 207, "model_keeps_the_order": false, "magnon_bandwidth_meV": null, "mean_spins_with_what_they_induce_μB": {"Co": 1.31}, "chief_couplings": [{"pair": "Co–Co", "distance_Å": 3.67, "neighbours": 1, "J_meV": 52.2}, {"pair": "Co–Co", "distance_Å": 3.67, "neighbours": 1, "J_meV": 9.3}, {"pair": "Co–Co", "distance_Å": 6.32, "neighbours": 1, "J_meV": -2.1}, {"pair": "Co–Co", "distance_Å": 6.32, "neighbours": 1, "J_meV": -0.9}, {"pair": "Co–Co", "distance_Å": 6.88, "neighbours": 1, "J_meV": 1.4}, {"pair": "Co–Co", "distance_Å": 6.88, "neighbours": 1, "J_meV": 0.7}, {"pair": "Co–Co", "distance_Å": 6.88, "neighbours": 2, "J_meV": 0.3}, {"pair": "Co–Co", "distance_Å": 6.94, "neighbours": 1, "J_meV": -1.2}, {"pair": "Co–Co", "distance_Å": 6.94, "neighbours": 2, "J_meV": 0.8}, {"pair": "Co–Co", "distance_Å": 6.94, "neighbours": 1, "J_meV": 0.5}, {"pair": "Co–Co", "distance_Å": 7.31, "neighbours": 1, "J_meV": 3.6}, {"pair": "Co–Co", "distance_Å": 7.31, "neighbours": 2, "J_meV": -1.4}, {"pair": "Co–Co", "distance_Å": 7.31, "neighbours": 1, "J_meV": 0.3}]}, "structure": {"cell": {"a": 13.263, "b": 3.669, "c": 6.32, "beta": 117.77}, "sites": [["Co", "2a", 0, 0, 0], ["Zr", "2a", 0.1778, 0, 0.4995], ["Zr", "2a", 0.6751, 0, 0.0109], ["S", "2a", 0.0517, 0, 0.7096], ["S", "2a", 0.3036, 0, 0.2956], ["S", "2a", 0.5441, 0, 0.2108], ["S", "2a", 0.8033, 0, 0.7916]], "relaxed_in": "r²SCAN", "starting_structure": "a calculated one from the Materials Project"}, "ground_state": {"method": "r²SCAN", "program": "dft", "energy_above_hull_meV_per_atom": 43, "magnetic_order": "ferromagnetic", "kind_of_order_is_decided_in_this_method": false}, "notes_on_the_results": {"notes": ["In this calculation it is an insulator, with a gap of 0.19 eV. That is judged on a k-mesh, between whose points so narrow a gap may close. The moments on Zr1 (0.15 μB) and Zr2 (0.16 μB) count as induced, and not as spins. Induced moments are by Hirshfeld's partitioning. The spins of some of Co are given the atoms' own moments, by Hirshfeld's partitioning, since the DFT code's figure for the moment that turns with each is much smaller, or of the other sign. The magnons depend on that choice, and are rough.", "All of one atom's couplings add up to: Co +61.9 meV. The model fades them out between 7 and 14 Å, and each sum is of the faded ones, though the chief couplings are given whole. Pairs that the crystal's symmetry relates have different couplings in this order, which no Heisenberg model on a rigid lattice would give. One cause may be that the order strains the cell, so that the pairs' lengths differ from those listed by up to 0.09 Å. The couplings are therefore averaged, and then add up to: Co +61.9 meV.", "Cooled in UppASD, the model ends in another collinear order, 1.5 meV per spin below this order. That gain is 4.6% of the cooled state's energy. In that state the Co–Co pairs at 6.32 Å that are parallel in this order have a mean cosine of −1.00, and the Co–Co pairs at 7.31 Å that are parallel in this order have a mean cosine of −1.00. That is for the averaged couplings. With those that were calculated, a small turn lowers this order's energy.", "In a classical Monte Carlo (UppASD) the cooled state orders at 68 K, against 251 K in mean field. Since that state isn't the collinear order that was calculated, neither of its temperatures is given as a value. In one direction its order has next to no stiffness, since its layers or chains are hardly coupled or since couplings cancel, and a lone layer or chain of such spins never quite orders. So the Monte Carlo's figure is only an estimate: the temperature at which the order spreads across the finite sample that was simulated, or across one of its layers. Whether and where the real crystal orders would depend on its anisotropy and on quantum fluctuations, which are left out.", "The response is on a k-mesh of 72 points, with a smearing of 0.05 eV. The DFT code warned that this smearing is too wide for a gap on that mesh, so the couplings may be far from those at 0 K.", "The remaining notes are on the crystal's structure and ground state.", "The magnetic order is undecided, since an order that lay near or below parallel spins in rougher runs has no final run on this structure.", "A distortion to a lower symmetry strains the crystal by up to 0.3% and shifts atoms by up to 0.07 Å, which is averaged out in the structure that is given."]}, "run_times": {"this_property": ["r²SCAN single point (28 atoms, 32 k-points, spin-polarised, light settings): 34 s on 16 vCPUs (AMD EPYC).", "r²SCAN single point with exchange couplings (28 atoms, 72 k-points, spin-polarised): 20 min on 16 vCPUs (Intel Xeon).", "UppASD, classical Heisenberg Monte Carlo temperature scan with the model's ground state (4 spins and 176 couplings per cell, supercells of some thousands of spins): 2.0 min on 2 vCPUs (AMD EPYC).", "Together these used 5.5 vCPU-hours."]}}